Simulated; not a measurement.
{"material": "rutile TiO₂ with 1 Ge for Ti in 16 formula units, stress-free", "wanted": "its permittivity, soft modes and gap, as a capacitor's dielectric", "series": ["rutile TiO₂ with 1 M for Ti in 16 formula units, stress-free: M changes", "rutile TiO₂ with n times 1 Ge for Ti, in the lowest arrangement found, stress-free: the share changes", "rutile TiO₂ with n times 1 Ge for Ti, with its cations in a quasi-random order, stress-free: the share changes"], "method": "Plane-wave PAW DFT in VASP 6.6.1 (a patched build, r10), at 0 K and without spin, in a neutral periodic cell, Ti₁₅GeO₃₂. It has a cutoff of 600 eV, mostly the GW potentials, a correction for Pulay stress, and 8 k-points, moved a quarter of a step off Γ. The learned potential PET-MAD searched for distortions from 34 shaken starts, and PBEsol relaxed its lowest minimum. Each functional relaxed the atoms and the lattice itself, and went on downhill wherever a vibration at Γ was unstable, alone or with a strain, whose stiffness was taken from the learned potential. So only distortions with this cell's period were tried. Force constants are by central differences: along all 141 directions in PBEsol, and along the soft and polar ones (15 in r²SCAN+rVV10 and 15 in the LDA) in the others, with PBEsol's between the rest. Optical permittivities and Born charges are by perturbation theory, which VASP doesn't have for meta-GGAs. So each permittivity that is labelled r²SCAN+rVV10 has that functional's structure and forces, but PBEsol's optical part and Born charges on that structure. For fields of 1 MV/cm, the atoms are relaxed at fixed strain under the field's forces on their zero-field Born charges, with the symmetry that the field leaves. Gaps are on a finer mesh through Γ. A hybrid's is for the r²SCAN+rVV10 structure, as PBEsol's gap there plus the hybrid's change from it on a coarse mesh. The dielectric-dependent hybrid is PBE0 with its share of exact exchange set to 1 over PBEsol's mean optical permittivity there. In r²SCAN+rVV10 the force on an atom of Ge has a numerical ripple as it crosses the real-space grid. That was measured by sliding the whole crystal rigidly, at one k-point, and taken off the force constants, though some of it remains in the structure and in the values in a field. ", "definitions": "Permittivities are relative and at fixed strain, for one domain with classical ions at 0 K, and have no part from moving walls, hopping defects or carriers. a, b and c are the conventional axes of the ideal rutile structure, as this cell deforms them. Where it shears them, values along a, b and c are along the three perpendicular directions that lie nearest to them. A mean is a third of the trace. A numerical range is for every force constant being 0.1 eV/Å² stiffer or softer, and a permittivity is given as over a value where a direction that carries a dipole is too flat to resolve. The permittivity between two fields is the change in electric displacement over the change in field, each applied to the relaxed cell. An axis's soft mode is the lowest transverse vibration that gives at least a tenth of the ions' permittivity along it, or else the one that gives most. Where several give about a tenth, a slight change in the forces can change which that is. A negative frequency is an imaginary one. A polar distortion is one that allows a polarisation which the ions on their ideal sites wouldn't, and may be only a dopant's off-centring. Shifts are from the nearest ideal sites, less the anions' mean shift. Their polarisation has no part from the electrons, and includes that of the atoms that move around a dopant or vacancy, which isn't ferroelectricity. Space groups hold within 0.012 Å, and coordinations are Hoppe's effective ones. A cell's framework is the bonds of the cations on Ti's sites, up to 1.3 times each one's mean length. The cell counts as its phase while it keeps most of the ideal framework's bonds, gains few others, and keeps roughly its shape, so it may be tilted, distorted, or rebuilt around a dopant.", "known_errors": ["Against measurements, where the first method is judged by marks that were set beforehand. In these checks alone, a cell with any polar distortion counts as having a 1/ε of 0, since none of the measured crystals is ferroelectric.", "1/ε of rutile, anatase, SnO₂ and GeO₂ at room temperature, in r²SCAN+rVV10, PBEsol and the LDA: 7 values are off by a mean 27%, 31% and 21%, or with signs −23%, −31% and −19% (mark 20%). That misses.", "1/ε of rutile, titanates and BaZrO₃ under 50 K, in r²SCAN+rVV10, PBEsol and the LDA: 6 values are off by a mean 32%, 49% and 31%, or with signs −27%, −49% and −2.7% (mark 20%). That misses.", "1/ε between undoped oxides or their axes, in r²SCAN+rVV10, PBEsol and the LDA: 20 changes are off by 23%, 24% and 26% of their mean size (mark 50%); the sign is right in 20, 20 and 20 of 20 (mark 80%). That passes. Scored again afterwards, with each polar cell's own permittivity: 20 changes are off by 24%, 26% and 26% of their mean size; the sign is right in 20, 19 and 20 of 20.", "1/ε with doping or alloying, in rutile, perovskites and MgO, where Al in rutile has only a sign, in r²SCAN+rVV10, PBEsol and the LDA: 7 changes are off by 132%, 122% and 136% of their mean size (mark 50%); the sign is right in 8, 5 and 7 of 10 (mark 80%). That misses. Scored again afterwards, with each polar cell's own permittivity: 7 changes are off by 62%, 72% and 63% of their mean size; the sign is right in 8, 6 and 7 of 10.", "SrTiO₃'s permittivity between ±1 MV/cm at room temperature, from a fit that is probably extrapolated, and which of two directions in rutile a field lowers more, in r²SCAN+rVV10, PBEsol and the LDA: 1 value is off by 39%, 54% and 17%, or with signs 39%, 54% and 17% (mark 30%); the sign is right in 1, 1 and 1 of 1 (mark 100%). That misses.", "Undoped oxides' soft modes at room temperature, in r²SCAN+rVV10, PBEsol and the LDA: 11 values are off by a mean 17%, 27% and 15%, or with signs −14%, −27% and −9% (mark 15%). That misses.", "Undoped oxides' lattice constants at room temperature, in r²SCAN+rVV10, PBEsol and the LDA: 12 values are off by a mean 0.2%, 0.3% and 1.2%, or with signs −0.2%, −0.3% and −1.2% (mark 0.5%). That passes.", "Undoped oxides' optical permittivity, which for the first method is PBEsol's on its structure, in r²SCAN+rVV10, PBEsol and the LDA: 7 values are off by a mean 15%, 16% and 15%, or with signs 15%, 16% and 15% (mark 10%). That misses.", "Undoped oxides' gaps, mostly optical ones, in HSE06, the dielectric-dependent hybrid, r²SCAN+rVV10, PBEsol and the LDA: 18 values are off by a mean 8%, 6%, 29%, 42% and 40%, or with signs −2.6%, 3.0%, −29%, −42% and −40% (mark 10%); 11 changes are off by 38%, 20%, 38%, 48% and 43% of their mean size (mark 50%); the sign is right in 10, 11, 10, 9 and 10 of 11 (mark 80%). That passes.", "Undoped rutile TiO₂ is much too soft here. Its permittivity in r²SCAN+rVV10 is about 270 along a and 440 along c, against a measured 90 and 167 at room temperature, and 115 and 251 at 4 K (Samara and Peercy). So it probably turns polar too readily with strain or dopants. In PBEsol even the stress-free crystal distorts, by its vibration at (½, ½, ¼), which the real one doesn't.", "A ferroelectric cell's permittivity is that of one frozen domain. So a dopant or strain that makes it more polar can lower it here, and yet raise it at room temperature, by bringing the Curie point nearer. No such permittivity has a check against measurements.", "A finer k-mesh moved a soft mode's force constant by up to 0.1 eV/Å² in rutile, anatase and SrTiO₃, which is about 3% of a permittivity of 100, and 30% of one of 1,000. Equivalent axes can differ by as much. Four cases were repeated whole on finer meshes, which moved their gaps by under 1%.", "In the first 63 repeats in Quantum ESPRESSO, with other potentials, PBEsol's 1/ε differed by a median 3%. Soft crystals differed more: KTaO₃'s permittivity was about 330 here and 2,500 there, and BaO's 109 and 75.", "A doped cell is one arrangement, and not an average over them. So the arrangement, and the cell's shape, can decide the sign of a change, and of a trend with the share.", "The learned potential slightly favours polar forms. Of the first 135 cells that were searched again from another seed, two ended lower, by 1 and 4 meV per formula unit. "], "doubts": ["Some of these results are doubtful; see the notes after them."], "static_permittivity_along_a_b_c": {"r²SCAN+rVV10": [179, 179, 284], "PBEsol": [258, 258, 760], "LDA": [146, 146, 236]}, "mean_static_permittivity": {"r²SCAN+rVV10": 214, "PBEsol": 426, "LDA": 176}, "principal_static_permittivities": {"r²SCAN+rVV10": [179, 180, 284], "PBEsol": [257, 260, 760], "LDA": [143, 149, 236]}, "optical_permittivity_along_a_b_c": {"PBEsol on the r²SCAN+rVV10 structure": [7.09, 7.09, 8.49], "PBEsol": [7.02, 7.02, 8.46], "LDA": [7.12, 7.12, 8.5]}, "along c (the most polarisable axis in PBEsol)": {"static_permittivity's_numerical_range": {"r²SCAN+rVV10": [265, 307], "PBEsol": [620, 1010], "LDA": [224, 250]}, "permittivity_between_fields_of_±1_MV_per_cm": {"r²SCAN+rVV10": 220, "PBEsol": 291, "LDA": 201}, "polarisation_gained_in_each_field_uC_per_cm2": {"r²SCAN+rVV10": [19.36, 19.36], "PBEsol": [25.65, 25.65], "LDA": [17.68, 17.68]}, "energy_stored_in_each_field_J_per_cm3": {"r²SCAN+rVV10": [8.64, 8.64], "PBEsol": [9.54, 9.54], "LDA": [8.21, 8.21]}}, "soft_mode_along_a_b_c_per_cm": {"r²SCAN+rVV10": [94, 94, 76], "PBEsol": [60, 60, 49], "LDA": [93, 93, 84]}, "its_share_of_the_ions'_permittivity": {"r²SCAN+rVV10": [0.19, 0.19, 0.19], "PBEsol": [0.1, 0.1, 0.7], "LDA": [0.12, 0.12, 0.14]}, "the_cell's_lowest_and_highest_optical_vibration_per_cm": {"PBEsol": [49, 797]}, "gap_eV": {"r²SCAN+rVV10": 2.16, "PBEsol": 1.78, "LDA": 1.75, "HSE06": 3.33, "dielectric-dependent hybrid": 2.97}, "dielectric-dependent_hybrid's_share_of_exact_exchange": 0.132, "space_group": {"r²SCAN+rVV10": "Fmmm", "PBEsol": "Fmmm", "LDA": "Fmmm"}, "a_b_c_A": {"r²SCAN+rVV10": [4.574, 4.574, 2.948], "PBEsol": [4.584, 4.584, 2.938], "LDA": [4.543, 4.543, 2.918]}, "angles_deg": {"r²SCAN+rVV10": [90.0, 90.0, 89.9], "PBEsol": [90.0, 90.0, 89.9], "LDA": [90.0, 90.0, 89.9]}, "volume_per_formula_unit_A3": {"r²SCAN+rVV10": 30.84, "PBEsol": 30.86, "LDA": 30.11}, "mean_polar_shift_of_Ti_along_a_b_c_A": {"r²SCAN+rVV10": [0.0, 0.0, 0.0], "PBEsol": [0.0, 0.0, 0.0], "LDA": [0.0, 0.0, 0.0]}, "what_explains_them_in_r²SCAN+rVV10": {"by_element": {"Ti": {"mean_bond_A": 1.952, "shortest_bond_A": 1.889, "coordination": 6.0, "largest_shift_A": 0.07, "mean_PBEsol_born_charge_along_a_b_c_e": [6.12, 6.12, 7.51]}, "Ge": {"mean_bond_A": 1.9, "shortest_bond_A": 1.892, "coordination": 6.0, "largest_shift_A": 0.0, "mean_PBEsol_born_charge_along_a_b_c_e": [5.2, 5.2, 5.14]}, "O": {"largest_shift_A": 0.05, "mean_PBEsol_born_charge_along_a_b_c_e": [-3.03, -3.03, -3.68]}}, "framework's_bonds": {"ideal": 96, "lost": 0, "new": 0}, "valence_edge": {"over_the_mean_potential_at_the_oxygen_cores_eV": 122.81, "elements'_shares": {"O": 0.97}}, "conduction_edge": {"over_the_mean_potential_at_the_oxygen_cores_eV": 124.97, "elements'_shares": {"Ti": 0.93}}}, "changes": {"from": "rutile TiO₂, stress-free", "1000 over the mean static permittivity": {"r²SCAN+rVV10": 1.6, "PBEsol": 0.2, "LDA": 1.6, "methods_agree_on_the_sign": "too close to tell"}, "the permittivity between fields of ±1 MV/cm along the most polarisable axis": {"r²SCAN+rVV10": -84.0, "PBEsol": -124.0, "LDA": -71.0, "methods_agree_on_the_sign": "yes"}, "the gap, in eV": {"r²SCAN+rVV10": -0.05, "PBEsol": -0.09, "LDA": -0.09, "HSE06": -0.07, "dielectric-dependent hybrid": -0.03, "methods_agree_on_the_sign": "yes"}}, "r²SCAN+rVV10_structure": {"cell_A": [[4.578, 4.578, 5.896], [4.578, 4.578, -5.896], [-4.57, 4.57, -5.896]], "fractional_positions": {"Ti": "0.1250 0.3750 0.0000; 0.0020 0.9980 0.0041; 0.3750 0.1250 0.0000; 0.0053 0.5060 0.5000; 0.3804 0.6196 0.5000; 0.2447 0.2440 0.5000; 0.6250 0.3750 0.5000; 0.4940 0.9947 0.5000; 0.8696 0.1304 0.5000; 0.2480 0.7520 0.9959; 0.6250 0.8750 0.0000; 0.4979 0.5021 0.9959; 0.8750 0.6250 0.0000; 0.7521 0.2479 0.0041; 0.7560 0.7553 0.5000", "Ge": "0.1250 0.8750 0.5000", "O": "0.1007 0.0920 0.5000; 0.2226 0.2774 0.6952; 0.4734 0.0277 0.6956; 0.0274 0.4726 0.3048; 0.0974 0.5983 0.9992; 0.2777 0.2234 0.3044; 0.1526 0.1517 0.0008; 0.3475 0.3482 0.9992; 0.5982 0.0975 0.0008; 0.0268 0.9732 0.8043; 0.2735 0.7265 0.7970; 0.1493 0.6580 0.5000; 0.3420 0.8507 0.5000; 0.5276 0.4724 0.8043; 0.2232 0.7768 0.1957; 0.4019 0.4030 0.5000; 0.5970 0.5981 0.5000; 0.7786 0.2214 0.8073; 0.4714 0.5286 0.1927; 0.6530 0.1519 0.5000; 0.8481 0.3470 0.5000; 0.7224 0.2776 0.1957; 0.9765 0.0235 0.2030; 0.7226 0.7774 0.6952; 0.9723 0.5266 0.6956; 0.5274 0.9726 0.3048; 0.4017 0.9026 0.9992; 0.7766 0.7223 0.3044; 0.6518 0.6525 0.9992; 0.8483 0.8474 0.0008; 0.9025 0.4018 0.0008; 0.9080 0.8993 0.5000"}}, "notes_on_the_results": {"doubts": ["In PBEsol a vibration that carries a dipole is so soft that the static permittivity along c (the most polarisable axis in PBEsol) is uncertain by more than 20%.", "The functionals differ more than twofold on the static permittivity along c (the most polarisable axis in PBEsol)."]}, "run_times": ["a search with the learned potential PET-MAD, 6 runs (24 to 48 atoms): 45 to 126 s each on 16 vCPUs (AMD EPYC, Intel Xeon).", "PBEsol relaxation in VASP, 8 runs (48 atoms): 143 to 1,292 s each on 32 vCPUs (AMD EPYC, Intel Xeon).", "PBEsol forces on displaced atoms in VASP, 6 runs (48 atoms): 1,465 to 5,542 s each on 32 vCPUs (AMD EPYC, Intel Xeon).", "r²SCAN+rVV10 relaxation in VASP, 4 runs (48 atoms): 694 to 1,753 s each on 32 vCPUs (AMD EPYC, Intel Xeon).", "PBEsol permittivity and Born charges by perturbation theory in VASP, 3 runs (48 atoms): 2,062 to 4,028 s each on 32 vCPUs (AMD EPYC).", "r²SCAN+rVV10 forces on displaced atoms in VASP, 7 runs (48 atoms): 1,027 to 2,664 s each on 32 vCPUs (AMD EPYC, Intel Xeon).", "r²SCAN+rVV10 forces on a crystal that slides across the grid in VASP, 4 runs (24 to 48 atoms): 154 to 1,123 s each on 16 vCPUs (Intel Xeon).", "r²SCAN+rVV10 relaxation under constant forces in VASP, 2 runs (48 atoms): 2,017 to 2,223 s each on 32 vCPUs (AMD EPYC).", "r²SCAN+rVV10 levels on a fine mesh in VASP (48 atoms): 895 s on 32 vCPUs (Intel Xeon).", "PBEsol relaxation under constant forces in VASP, 2 runs (48 atoms): 559 to 1,330 s each on 32 vCPUs (AMD EPYC).", "PBEsol levels on a fine mesh in VASP, 5 runs (48 atoms): 896 to 1,481 s each on 32 vCPUs (AMD EPYC).", "LDA relaxation in VASP, 4 runs (48 atoms): 176 to 338 s each on 32 vCPUs (AMD EPYC, Intel Xeon).", "LDA forces on displaced atoms in VASP, 4 runs (48 atoms): 212 to 1,612 s each on 32 vCPUs (AMD EPYC, Intel Xeon).", "LDA permittivity and Born charges by perturbation theory in VASP (48 atoms): 5,223 s on 32 vCPUs (Intel Xeon).", "LDA relaxation under constant forces in VASP (48 atoms): 1,023 s on 32 vCPUs (AMD EPYC).", "LDA levels on a fine mesh in VASP (48 atoms): 784 s on 32 vCPUs (AMD EPYC).", "HSE06 single point in VASP, 6 runs (24 to 48 atoms): 557 to 3,502 s each on 32 vCPUs (AMD EPYC, Intel Xeon).", "dielectric-dependent hybrid single point in VASP (48 atoms): 1,136 s on 32 vCPUs (Intel Xeon).", "PBEsol relaxation in VASP, 6 runs (24 atoms): 185 to 577 s each on 16 vCPUs (AMD EPYC, Intel Xeon).", "PBEsol forces on displaced atoms in VASP, 9 runs (24 atoms): 512 to 931 s each on 16 vCPUs (AMD EPYC, Intel Xeon).", "r²SCAN+rVV10 relaxation in VASP, 4 runs (24 atoms): 936 to 1,492 s each on 16 vCPUs (AMD EPYC, Intel Xeon).", "PBEsol permittivity and Born charges by perturbation theory in VASP, 2 runs (24 atoms): 937 to 1,226 s each on 16 vCPUs (AMD EPYC).", "r²SCAN+rVV10 forces on displaced atoms in VASP, 4 runs (24 atoms): 676 to 924 s each on 16 vCPUs (AMD EPYC, Intel Xeon).", "LDA relaxation in VASP, 2 runs (24 atoms): 311 to 877 s each on 16 vCPUs (AMD EPYC).", "LDA forces on displaced atoms in VASP, 2 runs (24 atoms): 286 to 407 s each on 16 vCPUs (AMD EPYC, Intel Xeon).", "PBEsol levels on a fine mesh in VASP, 2 runs (24 atoms): 126 to 295 s each on 16 vCPUs (AMD EPYC, Intel Xeon)."]}